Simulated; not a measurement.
{"material": "amorphous Al₂Ti₂O₇ on monolayer WS₂", "family": "amorphous insulators on monolayer channels", "design": {"channel": "WS2", "host": "Ti", "guest": "Al", "share": 0.5, "nitrogen": 0}, "what": "one periodic stack of amorphous Al₂Ti₂O₇ and monolayer WS₂, with two interfaces", "formula": "Al22Ti22W12H8O81S24", "method": "A stack is periodic, with one perfect trigonal prismatic sheet of 12 formula units between the two faces of a film of the insulator. The film was melted and quenched alone by the learned potential PET-MAD, with every mass set to 25 u, and four hydrogens on each face, which extra anions balance (two H₂O in an oxide). Restraints kept it within 21 Å, the anions apart, and each hydrogen on an anion near its face. That potential, with D3's dispersion, laid the sheet on the film and set the stack's height. Then r²SCAN+rVV10 relaxed its atoms for up to about eight steps at Γ, and r²SCAN at one other k-point lined up the sheet and the film's middle by the potentials at their atoms. The insulator's edges are medians over 6 cells of the glass alone, which PET-MAD quenched and r²SCAN relaxed. They are from PBE0 with 1/ε∞ of exact exchange, in one snapshot of PET-MAD's zero-point and 300 K vibrations. The sheet is cut from the 2H crystal, as r²SCAN+rVV10 relaxes that. Its edges are the free sheet's in HSE06, each moved as spin–orbit coupling moves r²SCAN's. The code is our DFT code, but for the crystal, the spin–orbit shifts and the glass's ε∞, which are VASP's.", "check_against_measurements": {"summary": "This method failed its check, against 20 barriers for holes by photoemission on MoS₂ and WS₂ of one or more layers. A change of insulator was 1.31 eV off (root mean square), where 0.5 was allowed and predicting no change gives 1.28. The values were 1.0 eV off, and the worst, one each of TiO₂ and ZnO, 2.5 eV. Three changes of channel on silica were 0.95 eV off, against 0.57. Six conduction edges by internal photoemission were from 0.4 eV too low to 1.4 eV too high. These figures are from before hydrogen was tethered to the anions in the melt. The channel's gap, which the barrier for electrons subtracts, is unchecked, as are the density, the permittivity and the bonds.", "properties": {}}, "caveats": ["The barriers rest on the dipoles of the film's faces, which the potential and the assumed amount of hydrogen set, and the standard errors leave that out. The potential feels no long-range field, and nothing keeps a film unpolarised. So a stack's barriers are for the film's middle, between faces whose own can differ by 2 eV. An insulator that is grown on a sheet may meet it quite differently, and its screening of the sheet's gap isn't included.", "A stack has a gap if r²SCAN gives it over 0.3 eV at its one k-point. The others are averaged in, and the mean is unsound if they are the majority.", "By our own rule, a cell is partly crystallised if its cations' strongest Bragg peak is over half a perfect crystal's. Glassy ones have 0.15 to 0.4 of it, and some lie between.", "The hybrid's gaps of these glasses can miss those of real films by about 2 eV either way. Silica's is 9.9 eV against a measured 8.9 (Afanas'ev and Stesmans, 2000).", "The quick quench leaves defects in some films, such as molecules of water, or silicon with under four anions."], "against_photoemission": "This very pair wasn't compared. In the check's Al₂O₃ on monolayer WS₂, the barrier for holes is 0.32 eV above one group's measured value. This design may miss by another amount.", "this_stack": {"electron_barrier_ev": 1.041, "hole_barrier_ev": 2.439, "r2scan_gap_at_one_k_point_ev": 2.031}, "mean_of_all_stacks": {"electron_barrier_ev": 0.71, "hole_barrier_ev": 2.771, "percent_with_a_gap": 100.0}, "partly_crystallised": false, "strongest_bragg_peak_of_the_cations": 0.187, "closest_pair_across_without_hydrogen": {"atoms": "S–Al", "angstrom": 2.7}, "hydrogens_on_no_anion": 0, "oxygens_with_two_or_more_hydrogens": 2, "quench_ps": 14.1, "structure_from_learned_potential": {"lattice_angstrom": [[10.97, 0.0, 0.0], [-5.485, 9.5, 0.0], [0.0, 0.0, 23.135]], "sites_fractional": [["W", 0.1239, 0.6735, 0.0755], ["S", 0.7907, 0.3407, 0.007], ["S", 0.7922, 0.3408, 0.1422], ["W", 0.2903, 0.0068, 0.0761], ["S", 0.958, 0.6735, 0.0076], ["S", 0.9577, 0.6738, 0.1431], ["W", 0.1258, 0.1735, 0.0745], ["S", 0.7913, 0.8391, 0.0073], ["S", 0.7917, 0.8419, 0.1425], ["W", 0.2912, 0.5069, 0.0749], ["S", 0.9586, 0.1741, 0.0068], ["S", 0.9595, 0.1751, 0.1405], ["W", 0.4545, 0.8372, 0.0748], ["S", 0.125, 0.508, 0.0071], ["S", 0.124, 0.5064, 0.1425], ["W", 0.458, 0.3407, 0.0759], ["S", 0.1252, 0.0065, 0.0075], ["S", 0.1237, 0.0077, 0.143], ["W", 0.6245, 0.6734, 0.0753], ["S", 0.2922, 0.3405, 0.0074], ["S", 0.2901, 0.3401, 0.1427], ["W", 0.7922, 0.0063, 0.074], ["S", 0.4581, 0.6729, 0.0075], ["S", 0.4572, 0.6733, 0.1427], ["W", 0.6244, 0.1757, 0.0747], ["S", 0.2891, 0.8407, 0.0085], ["S", 0.2908, 0.8396, 0.1435], ["W", 0.7914, 0.5071, 0.0752], ["S", 0.4561, 0.1739, 0.0084], ["S", 0.4589, 0.1742, 0.1433], ["W", 0.9581, 0.8402, 0.0752], ["S", 0.6243, 0.5064, 0.0078], ["S", 0.6254, 0.5077, 0.1432], ["W", 0.958, 0.3415, 0.0742], ["S", 0.6222, 0.006, 0.0085], ["S", 0.6231, 0.0057, 0.14], ["O", 0.0607, 0.2553, 0.4727], ["O", 0.0223, 0.5627, 0.6035], ["O", 0.8862, 0.1539, 0.7873], ["O", 0.3658, 0.2152, 0.3307], ["O", 0.2041, 0.9707, 0.3006], ["O", 0.5398, 0.0603, 0.4864], ["O", 0.1212, 0.6366, 0.8582], ["Al", 0.9863, 0.8894, 0.538], ["Al", 0.3012, 0.7502, 0.8507], ["O", 0.1088, 0.9934, 0.59], ["Ti", 0.695, 0.0289, 0.3195], ["O", 0.0926, 0.6128, 0.7301], ["O", 0.9961, 0.8799, 0.6949], ["O", 0.4005, 0.7585, 0.687], ["Ti", 0.7861, 0.3849, 0.4213], ["O", 0.7194, 0.6894, 0.7033], ["Al", 0.9629, 0.3258, 0.7654], ["Al", 0.6728, 0.6324, 0.5614], ["O", 0.5851, 0.2873, 0.4116], ["O", 0.538, 0.6176, 0.8575], ["O", 0.8383, 0.5128, 0.4749], ["Ti", 0.1316, 0.0503, 0.6701], ["O", 0.0641, 0.8183, 0.4005], ["O", 0.0082, 0.9883, 0.4718], ["Ti", 0.189, 0.5475, 0.5736], ["O", 0.4369, 0.5537, 0.718], ["O", 0.3824, 0.0079, 0.401], ["O", 0.8723, 0.4096, 0.7944], ["O", 0.7121, 0.8881, 0.2884], ["Al", 0.9721, 0.5093, 0.674], ["Ti", 0.9026, 0.2376, 0.5226], ["Al", 0.0592, 0.3053, 0.65], ["O", 0.8576, 0.2693, 0.4424], ["Al", 0.0498, 0.5154, 0.3271], ["Al", 0.4808, 0.9084, 0.4409], ["Al", 0.4086, 0.8788, 0.6253], ["O", 0.8447, 0.8793, 0.8034], ["O", 0.5783, 0.8333, 0.4825], ["O", 0.1422, 0.6908, 0.3144], ["Ti", 0.5766, 0.1345, 0.5621], ["O", 0.8227, 0.6047, 0.7926], ["Ti", 0.5805, 0.6593, 0.4228], ["Al", 0.9475, 0.5866, 0.5369], ["O", 0.8065, 0.4857, 0.6917], ["O", 0.2601, 0.0712, 0.7353], ["O", 0.7845, 0.5632, 0.5818], ["Ti", 0.1712, 0.1764, 0.4642], ["Ti", 0.0087, 0.6186, 0.7994], ["O", 0.5517, 0.3802, 0.7115], ["Ti", 0.5767, 0.716, 0.6852], ["O", 0.5856, 0.9807, 0.8141], ["O", 0.5989, 0.7288, 0.6039], ["Ti", 0.6953, 0.4126, 0.7719], ["O", 0.0446, 0.7716, 0.516], ["O", 0.3269, 0.1759, 0.6404], ["O", 0.6486, 0.3681, 0.2824], ["Al", 0.1828, 0.8533, 0.4596], ["Ti", 0.4132, 0.4026, 0.5262], ["O", 0.4536, 0.0031, 0.692], ["O", 0.0908, 0.5458, 0.5039], ["O", 0.5581, 0.5282, 0.3716], ["O", 0.5949, 0.3969, 0.8394], ["O", 0.7362, 0.9774, 0.8883], ["O", 0.8854, 0.1694, 0.3427], ["O", 0.6454, 0.8849, 0.7308], ["Ti", 0.7579, 0.9821, 0.8], ["O", 0.3776, 0.6857, 0.7985], ["Al", 0.4774, 0.3491, 0.379], ["O", 0.1423, 0.2152, 0.3829], ["O", 0.4775, 0.2345, 0.5312], ["Ti", 0.672, 0.8885, 0.5491], ["O", 0.0544, 0.8148, 0.7969], ["Al", 0.9662, 0.2353, 0.2709], ["O", 0.9392, 0.3348, 0.6894], ["Al", 0.2966, 0.1012, 0.5655], ["O", 0.3096, 0.0946, 0.8511], ["O", 0.206, 0.4816, 0.6515], ["Ti", 0.4453, 0.1782, 0.6979], ["O", 0.3733, 0.9965, 0.5855], ["Al", 0.3792, 0.0567, 0.3295], ["O", 0.5615, 0.2021, 0.7737], ["O", 0.7669, 0.784, 0.3934], ["Ti", 0.4984, 0.2021, 0.849], ["O", 0.2939, 0.7757, 0.4545], ["O", 0.2443, 0.2389, 0.54], ["O", 0.1156, 0.4617, 0.391], ["Al", 0.573, 0.9796, 0.8924], ["O", 0.8034, 0.8062, 0.5413], ["Ti", 0.1538, 0.1195, 0.3175], ["O", 0.579, 0.141, 0.8993], ["Ti", 0.471, 0.8968, 0.7487], ["O", 0.4072, 0.6376, 0.4109], ["O", 0.9002, 0.7379, 0.2905], ["O", 0.3189, 0.8763, 0.7963], ["O", 0.0633, 0.1633, 0.6775], ["Al", 0.0047, 0.2713, 0.4009], ["Al", 0.8178, 0.8249, 0.3153], ["Al", 0.9467, 0.8814, 0.4114], ["O", 0.593, 0.2447, 0.6351], ["O", 0.1489, 0.4132, 0.7683], ["O", 0.586, 0.97, 0.5943], ["Al", 0.4465, 0.1477, 0.4586], ["O", 0.5211, 0.4643, 0.5928], ["O", 0.5934, 0.9488, 0.3807], ["O", 0.8321, 0.0574, 0.5393], ["O", 0.3053, 0.5056, 0.5151], ["Ti", 0.6595, 0.4312, 0.6401], ["O", 0.7885, 0.152, 0.2462], ["O", 0.3718, 0.3025, 0.4453], ["O", 0.8742, 0.4565, 0.3544], ["O", 0.5363, 0.0784, 0.2945], ["Ti", 0.878, 0.7782, 0.7534], ["Al", 0.0682, 0.7935, 0.3205], ["Al", 0.2221, 0.9665, 0.7977], ["O", 0.258, 0.0357, 0.4861], ["O", 0.7625, 0.266, 0.5515], ["O", 0.3095, 0.7241, 0.5832], ["O", 0.5807, 0.5701, 0.4918], ["Ti", 0.2403, 0.5771, 0.4502], ["O", 0.0389, 0.3239, 0.5771], ["O", 0.9784, 0.9723, 0.3446], ["O", 0.0873, 0.174, 0.2605], ["Ti", 0.2762, 0.5578, 0.7265], ["O", 0.4184, 0.8257, 0.9056], ["O", 0.0467, 0.4114, 0.2715], ["H", 0.5836, 0.17, 0.2748], ["H", 0.7414, 0.4159, 0.3013], ["H", 0.6534, 0.4325, 0.2529], ["H", 0.7506, 0.1011, 0.2107], ["H", 0.4396, 0.6529, 0.8163], ["H", 0.515, 0.6136, 0.898], ["H", 0.7772, 0.94, 0.9147], ["H", 0.5574, 0.5408, 0.8506]]}, "structure_after_r2scan": {"lattice_angstrom": [[10.97, 0.0, 0.0], [-5.485, 9.5, 0.0], [0.0, 0.0, 23.135]], "sites_fractional": [["W", 0.1072, 0.672, 0.0755], ["S", 0.7742, 0.3398, 0.0071], ["S", 0.7748, 0.3398, 0.1432], ["W", 0.274, 0.0048, 0.0762], ["S", 0.9409, 0.6722, 0.0076], ["S", 0.9412, 0.6718, 0.1438], ["W", 0.1091, 0.1721, 0.0753], ["S", 0.7746, 0.8375, 0.0082], ["S", 0.7751, 0.8394, 0.1438], ["W", 0.2739, 0.5047, 0.0756], ["S", 0.9422, 0.1727, 0.0074], ["S", 0.9436, 0.1741, 0.1417], ["W", 0.4377, 0.8356, 0.0753], ["S", 0.1082, 0.5062, 0.0072], ["S", 0.1073, 0.5057, 0.1431], ["W", 0.4406, 0.3388, 0.0762], ["S", 0.1082, 0.0047, 0.0077], ["S", 0.1078, 0.0053, 0.1438], ["W", 0.6072, 0.672, 0.0763], ["S", 0.2751, 0.3388, 0.0076], ["S", 0.2738, 0.3386, 0.1438], ["W", 0.7755, 0.0052, 0.0753], ["S", 0.4407, 0.6705, 0.008], ["S", 0.4395, 0.6709, 0.1439], ["W", 0.6077, 0.1739, 0.0751], ["S", 0.2726, 0.8386, 0.008], ["S", 0.2731, 0.8375, 0.144], ["W", 0.7747, 0.5058, 0.0756], ["S", 0.4395, 0.1725, 0.0082], ["S", 0.4415, 0.1722, 0.144], ["W", 0.9415, 0.8385, 0.0759], ["S", 0.607, 0.5055, 0.0082], ["S", 0.6081, 0.5057, 0.1439], ["W", 0.9411, 0.34, 0.0749], ["S", 0.6064, 0.0043, 0.0089], ["S", 0.605, 0.0035, 0.1413], ["O", 0.0713, 0.2562, 0.4719], ["O", 0.031, 0.5667, 0.6009], ["O", 0.893, 0.1536, 0.7843], ["O", 0.3608, 0.2093, 0.3236], ["O", 0.1876, 0.9611, 0.2962], ["O", 0.5272, 0.0432, 0.4846], ["O", 0.1295, 0.6368, 0.8574], ["Al", 0.9958, 0.892, 0.5364], ["Al", 0.3093, 0.7526, 0.851], ["O", 0.1131, 0.9944, 0.5907], ["Ti", 0.6904, 0.0297, 0.3224], ["O", 0.1042, 0.6188, 0.7286], ["O", 0.9988, 0.8909, 0.6979], ["O", 0.4115, 0.7591, 0.6872], ["Ti", 0.7889, 0.375, 0.4232], ["O", 0.7285, 0.6874, 0.7089], ["Al", 0.9697, 0.3261, 0.7631], ["Al", 0.6803, 0.6299, 0.5618], ["O", 0.5902, 0.2759, 0.4083], ["O", 0.5558, 0.6291, 0.8516], ["O", 0.8346, 0.505, 0.4756], ["Ti", 0.14, 0.0553, 0.6708], ["O", 0.0566, 0.8132, 0.3987], ["O", 0.0139, 0.991, 0.4706], ["Ti", 0.1979, 0.5526, 0.5696], ["O", 0.4442, 0.5518, 0.7193], ["O", 0.3472, 0.0047, 0.3986], ["O", 0.8814, 0.4114, 0.7924], ["O", 0.7013, 0.8839, 0.293], ["Al", 0.9851, 0.5164, 0.672], ["Ti", 0.9153, 0.2355, 0.5224], ["Al", 0.0729, 0.3136, 0.6484], ["O", 0.8658, 0.2641, 0.443], ["Al", 0.0466, 0.5105, 0.3258], ["Al", 0.4859, 0.8766, 0.4452], ["Al", 0.4171, 0.878, 0.6267], ["O", 0.8518, 0.881, 0.8097], ["O", 0.601, 0.8363, 0.4888], ["O", 0.1345, 0.6864, 0.314], ["Ti", 0.582, 0.1213, 0.5592], ["O", 0.8354, 0.6072, 0.7938], ["Ti", 0.5761, 0.6558, 0.4245], ["Al", 0.9558, 0.592, 0.5343], ["O", 0.8187, 0.4898, 0.691], ["O", 0.271, 0.0714, 0.7329], ["O", 0.7963, 0.5653, 0.5812], ["Ti", 0.1825, 0.1778, 0.4622], ["Ti", 0.019, 0.6204, 0.7983], ["O", 0.5625, 0.3788, 0.7083], ["Ti", 0.5876, 0.7136, 0.6886], ["O", 0.5935, 0.9845, 0.8146], ["O", 0.6139, 0.7271, 0.6074], ["Ti", 0.706, 0.4168, 0.7696], ["O", 0.0506, 0.775, 0.5124], ["O", 0.3357, 0.1787, 0.6387], ["O", 0.6337, 0.3969, 0.3054], ["Al", 0.1918, 0.865, 0.453], ["Ti", 0.4458, 0.3785, 0.5236], ["O", 0.4647, 0.0032, 0.6929], ["O", 0.0895, 0.5495, 0.5003], ["O", 0.5278, 0.5175, 0.3756], ["O", 0.603, 0.4045, 0.8357], ["O", 0.7439, 0.988, 0.8898], ["O", 0.8857, 0.1693, 0.3425], ["O", 0.6532, 0.8829, 0.7335], ["Ti", 0.7657, 0.9843, 0.8019], ["O", 0.3858, 0.6888, 0.7981], ["Al", 0.4919, 0.3438, 0.3685], ["O", 0.145, 0.2108, 0.3816], ["O", 0.4923, 0.2355, 0.5281], ["Ti", 0.6933, 0.8908, 0.5547], ["O", 0.0649, 0.8186, 0.7967], ["Al", 0.957, 0.2308, 0.2699], ["O", 0.9505, 0.3409, 0.6871], ["Al", 0.2978, 0.0947, 0.5668], ["O", 0.3194, 0.1013, 0.8484], ["O", 0.2176, 0.4898, 0.65], ["Ti", 0.4562, 0.1773, 0.6948], ["O", 0.383, 0.9986, 0.5874], ["Al", 0.3611, 0.0449, 0.3256], ["O", 0.5737, 0.2072, 0.7727], ["O", 0.7616, 0.7756, 0.3952], ["Ti", 0.5078, 0.21, 0.8469], ["O", 0.2947, 0.7816, 0.4565], ["O", 0.2623, 0.2479, 0.5383], ["O", 0.1189, 0.4587, 0.3878], ["Al", 0.5796, 0.9878, 0.8929], ["O", 0.8128, 0.803, 0.5412], ["Ti", 0.1462, 0.1135, 0.3148], ["O", 0.5866, 0.1497, 0.8985], ["Ti", 0.4798, 0.8951, 0.7498], ["O", 0.4301, 0.6883, 0.4123], ["O", 0.8849, 0.7281, 0.2916], ["O", 0.3273, 0.8781, 0.7962], ["O", 0.0806, 0.1755, 0.6779], ["Al", 0.0114, 0.2689, 0.3998], ["Al", 0.8094, 0.8214, 0.317], ["Al", 0.9427, 0.8784, 0.412], ["O", 0.6034, 0.2402, 0.6323], ["O", 0.1554, 0.4155, 0.7672], ["O", 0.5953, 0.969, 0.5954], ["Al", 0.444, 0.1391, 0.4535], ["O", 0.536, 0.459, 0.5931], ["O", 0.5996, 0.9679, 0.3865], ["O", 0.8548, 0.0597, 0.5463], ["O", 0.3019, 0.5223, 0.5072], ["Ti", 0.6731, 0.4283, 0.638], ["O", 0.7763, 0.1492, 0.2477], ["O", 0.3811, 0.2853, 0.4401], ["O", 0.8713, 0.4505, 0.3552], ["O", 0.5173, 0.0565, 0.294], ["Ti", 0.8881, 0.7845, 0.7581], ["Al", 0.0553, 0.7849, 0.3193], ["Al", 0.2329, 0.9701, 0.7964], ["O", 0.2612, 0.0369, 0.4901], ["O", 0.7659, 0.2545, 0.5477], ["O", 0.3183, 0.7283, 0.583], ["O", 0.5817, 0.5642, 0.4935], ["Ti", 0.2369, 0.5834, 0.4483], ["O", 0.0516, 0.3326, 0.5756], ["O", 0.97, 0.9682, 0.345], ["O", 0.0759, 0.1667, 0.2589], ["Ti", 0.2839, 0.5591, 0.7254], ["O", 0.4265, 0.8319, 0.9055], ["O", 0.0395, 0.4072, 0.2692], ["H", 0.5541, 0.1213, 0.2618], ["H", 0.7326, 0.4288, 0.3188], ["H", 0.6414, 0.4629, 0.2762], ["H", 0.7339, 0.0969, 0.2127], ["H", 0.45, 0.6571, 0.8153], ["H", 0.5481, 0.6381, 0.8927], ["H", 0.788, 0.9542, 0.9163], ["H", 0.5711, 0.5489, 0.846]]}, "definitions": "The barrier for holes is the channel's valence edge less the insulator's, and that for electrons is the insulator's conduction edge less the channel's. By our own rule, the glass's valence edge passes over one filled level for every 20 anions, which in oxides usually puts it 0.2 to 0.7 eV under the highest, and with nitrogen can put it further. Its conduction edge passes over up to as many empty levels that are spread over fewer than ten atoms.", "run_times": ["r²SCAN and HSE06 on the channel in our DFT code, 2 runs (3 to 12 atoms): 22 to 28 s each on 16 vCPUs (AMD EPYC, Intel Xeon).", "melt, quench and vibrations of the glass with PET-MAD, 6 runs (110 atoms): 818 to 1,363 s each on 4 vCPUs (Intel Xeon).", "r²SCAN relaxation of the glass in our DFT code, 6 runs (110 atoms): 114 to 442 s each on 16 vCPUs (AMD EPYC, Intel Xeon).", "levels of the glass in our DFT code, once with HSE06 and twice with dielectric-dependent PBE0, 6 runs (110 atoms): 258 to 387 s each on 16 vCPUs (AMD EPYC, Intel Xeon).", "melt and quench of the film with PET-MAD, 16 runs (133 atoms): 1,042 to 1,941 s each on 4 vCPUs (Intel Xeon).", "relaxation of the sheet on the film with PET-MAD and D3, 16 runs (169 atoms): 486 to 918 s each on 4 vCPUs (AMD EPYC).", "r²SCAN+rVV10 relaxation of the stack in our DFT code, 16 runs (169 atoms): 56 to 456 s each on 16 vCPUs (AMD EPYC, Intel Xeon)."]}